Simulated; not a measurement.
{"title": "The residual resistivity of W (bcc) with Cu on sites of W, 12.0 for each 100 of all its sites", "composition, at.%": {"W": 88.0, "Cu": 12.0}, "the perfect crystal": "W (bcc), Im-3m (229)", "series": ["The residual resistivity of W (bcc) with Cu on sites of W", "The residual resistivity of W (bcc) with defects, about 12 for each 100 of all the crystal's sites", "The residual resistivity of metals with Cu on sites of the host, about 12 for each 100 of all the crystal's sites"], "method": "The Kubo–Greenwood formula, summed by our own script on the levels and velocities of plane-wave PAW DFT in VASP 6.6.1, in r²SCAN, PBEsol and LDA, all on structures that PBEsol relaxed at 400 eV on 2×2×2 k-points. Each method has one self-consistent run on each cell, on 8 other inequivalent k-points, at 400 eV, with a Gaussian smearing of 0.1 eV and the PBE PAW datasets Cu and W. The runs have no spin, and no moments were tried. A periodic cell conducts perfectly by itself, so each one's conductivity, as a mean over directions, was summed with an added scattering rate η of 0.1 to 0.5 eV (a Lorentzian's half width), and fitted to 1/(ρ + aη) + cη. The result is the cells' mean ρ, and the extrapolation is our own. The atoms are at rest, so it leaves out phonons, as well as grain boundaries, surfaces, spin–orbit coupling and localisation beyond the cell.", "structures found by": "Three supercells of different shapes each had 200 W sites. In each, 24 random W atoms were replaced by Cu. Each cell was shaken and relaxed on the learned potential PET-MAD, and PBEsol then relaxed its atoms and its cell. The disorder is frozen in, and wasn't annealed. We didn't calculate whether the crystal would hold so much, or would hold it in this form, so a real film may instead have other defects, clusters or a second phase.", "our tests": "We compared about 680 of our results with about 3 defects for each 100 sites, in PBEsol, with the dilute limit by another method and program, which they needn't match exactly. In hosts with ample carriers, about 530 defects with no spin gave a median of 0.99 times that limit, with four fifths between 0.78 and 1.22 times, and all between 0.3 and 2.5. Another 70 weak scatterers, whose limit is under 5 µΩ·cm, gave 0.8 to 2.3 times, and 34 that were run with spin 0.2 to 1.9. In semimetals and other hosts with few carriers, 46 gave 0.1 to 3.3 times. That leaves out the cases that we call unresolved and ten whose guests lay in another place, and no larger amount was compared. The functionals share these errors, so their spread is no bound on them.", "lab check": "This method narrowly passed its lab check on crystals. r²SCAN (or PBEsol, for three with moments) was off by a factor of 1.32 on average, where our limit for passing is 1.35, against the measured residual resistivities of 21 crystals with 2 to 26% of vacancies or solutes. It gave 0.6 to 1.3 times the measured value, but 3.5 times for one nitride whose perfect crystal is unstable. It put in the right order all ten pairs that differ only in amount, and whose measured values differ by over 20%. None had interstitials or exchanged atoms, and none was of NiAl, TiN, Ru, Mo, Rh or Ir.", "doubts": ["Spin–orbit coupling, which these values lack, raised the resistivity of a lone defect of their sort by 17% in our other runs."], "results": {"r²SCAN": {"the residual resistivity, in µΩ·cm": 69.7, "the same from each cell alone, µΩ·cm": [71.0, 70.2, 67.9], "the same from η of 0.2 to 0.6 eV, µΩ·cm": 73.8, "the same for the perfect crystal, which should give zero, µΩ·cm": 0.1, "states at the Fermi level, per eV and atom": 0.48, "the perfect crystal's states there": 0.4}, "PBEsol": {"the residual resistivity, in µΩ·cm": 67.6, "the same from each cell alone, µΩ·cm": [68.6, 66.8, 67.4], "the same from η of 0.2 to 0.6 eV, µΩ·cm": 70.8, "the same for the perfect crystal, which should give zero, µΩ·cm": 0.1, "states at the Fermi level, per eV and atom": 0.53, "the perfect crystal's states there": 0.44}, "LDA": {"the residual resistivity, in µΩ·cm": 66.2, "the same from each cell alone, µΩ·cm": [67.5, 64.2, 66.9], "the same from η of 0.2 to 0.6 eV, µΩ·cm": 68.9, "the same for the perfect crystal, which should give zero, µΩ·cm": 0.1, "states at the Fermi level, per eV and atom": 0.54, "the perfect crystal's states there": 0.45}}, "the methods' range, as % of their mean": 5, "the resistivity over the number of defects for each 100 of all the sites, µΩ·cm": {"r²SCAN": 5.8, "PBEsol": 5.6, "LDA": 5.5}, "each element's rough share of the states at the Fermi level within the atoms' spheres, in r²SCAN, %": {"W": 91, "Cu": 9}, "the relaxed cells, in PBEsol": {"density, g/cm³": 18.6, "the perfect crystal's density, g/cm³": 19.7, "swelling over the perfect crystal with as many sites, % by volume (unsure by 0.5 points or more)": -2.4, "the largest principal strain of any cell against the perfect crystal, at equal volumes, % (unsure by up to 2 points)": 0.3, "rms move of the atoms from their sites, Å": 0.05, "shortest and typical distance from an atom of the first element to the nearest of the second, Å": {"Cu–Cu": [2.57, 2.9], "Cu–W": [2.61, 2.67], "W–W": [2.63, 2.67]}}, "the first cell": {"vectors, Å": [[-3.105, -6.232, -12.504], [3.109, -12.459, 6.249], [-14.002, -1.556, 4.696]], "atoms, Å": [["Cu", -1.46, -14.01, -7.78], ["Cu", -12.46, -12.46, -6.18], ["Cu", -12.45, -18.7, 0.04], ["Cu", -9.35, -15.57, -3.06], ["Cu", -13.97, -14.06, -1.63], ["Cu", -9.36, -9.39, -6.29], ["Cu", -15.5, -9.3, -3.06], ["Cu", 0.02, -12.48, -3.13], ["Cu", -6.23, -15.57, 3.14], ["Cu", 0.02, -12.45, 0.04], ["Cu", -14.01, -7.81, -1.57], ["Cu", -12.53, -9.3, -0.08], ["Cu", -3.09, -6.28, -3.14], ["Cu", -3.11, -12.45, 3.17], ["Cu", -12.43, -9.36, 3.21], ["Cu", -10.9, -10.87, 4.69], ["Cu", -3.09, -6.25, 0.03], ["Cu", -6.24, -12.5, 6.21], ["Cu", -9.43, -6.25, 3.06], ["Cu", -6.17, -6.23, 3.11], ["Cu", -1.55, -1.53, -1.56], ["Cu", -9.31, -12.43, 9.31], ["Cu", -6.25, -9.27, 6.16], ["Cu", -1.61, -7.78, 4.68], ["W", -9.39, -18.66, -3.16], ["W", -7.85, -17.12, -4.71], ["W", -6.28, -15.58, -6.24], ["W", -6.25, -18.7, -3.14], ["W", -4.67, -17.12, -4.7], ["W", -3.09, -15.54, -6.27], ["W", -1.5, -17.13, -4.7], ["W", -13.98, -14.04, -4.66], ["W", -13.97, -17.13, -1.56], ["W", -12.4, -15.65, -3.15], ["W", -10.86, -14.04, -4.68], ["W", -9.37, -12.47, -6.29], ["W", -7.77, -10.91, -7.8], ["W", -6.21, -9.34, -9.38], ["W", -4.65, -7.78, -10.99], ["W", -10.92, -17.16, -1.55], ["W", -7.81, -14.03, -4.68], ["W", -6.23, -12.46, -6.26], ["W", -4.66, -10.94, -7.81], ["W", -3.09, -9.35, -9.38], ["W", -7.8, -17.15, -1.56], ["W", -6.28, -15.58, -3.12], ["W", -4.67, -14.02, -4.73], ["W", -3.08, -12.49, -6.27], ["W", -1.56, -10.91, -7.83], ["W", -4.68, -17.13, -1.57], ["W", -3.11, -15.57, -3.14], ["W", -1.54, -14.01, -4.75], ["W", 0.0, -15.53, -3.12], ["W", -15.55, -9.31, -6.21], ["W", -14.02, -7.79, -7.81], ["W", -14.0, -10.89, -4.66], ["W", -12.4, -9.4, -6.24], ["W", -10.91, -7.81, -7.81], ["W", -12.44, -12.49, -3.2], ["W", -10.88, -10.91, -4.67], ["W", -7.77, -7.78, -7.82], ["W", -6.22, -6.22, -9.39], ["W", -12.45, -15.62, -0.01], ["W", -10.95, -14.01, -1.55], ["W", -9.33, -12.5, -3.13], ["W", -7.77, -10.91, -4.68], ["W", -6.25, -9.35, -6.25], ["W", -4.62, -7.8, -7.83], ["W", -3.1, -6.23, -9.35], ["W", -10.9, -17.13, 1.57], ["W", -9.35, -15.58, -0.04], ["W", -7.78, -14.01, -1.55], ["W", -6.2, -12.47, -3.13], ["W", -4.64, -10.91, -4.69], ["W", -3.09, -9.35, -6.25], ["W", -7.78, -17.13, 1.56], ["W", -6.22, -15.58, 0.03], ["W", -4.66, -14.01, -1.58], ["W", -3.05, -12.45, -3.12], ["W", -1.52, -10.94, -4.72], ["W", -3.11, -15.56, 0.0], ["W", -1.53, -13.99, -1.56], ["W", 0.01, -15.53, 0.01], ["W", -13.99, -7.8, -4.66], ["W", -12.49, -6.26, -6.26], ["W", -13.99, -10.98, -1.57], ["W", -12.47, -9.36, -3.09], ["W", -10.89, -7.8, -4.69], ["W", -9.35, -6.28, -6.25], ["W", -12.46, -12.45, -0.01], ["W", -10.91, -10.9, -1.55], ["W", -9.34, -9.35, -3.15], ["W", -7.78, -7.79, -4.68], ["W", -6.21, -6.23, -6.25], ["W", -4.66, -4.67, -7.81], ["W", -12.44, -15.56, 3.15], ["W", -10.95, -14.01, 1.56], ["W", -9.35, -12.46, 0.0], ["W", -7.78, -10.9, -1.55], ["W", -6.21, -9.34, -3.12], ["W", -4.65, -7.79, -4.7], ["W", -3.08, -6.21, -6.2], ["W", -9.31, -15.56, 3.12], ["W", -7.8, -14.0, 1.56], ["W", -6.2, -12.45, 0.02], ["W", -4.65, -10.9, -1.56], ["W", -3.08, -9.3, -3.13], ["W", -1.5, -7.83, -4.73], ["W", -4.67, -14.01, 1.56], ["W", -3.06, -12.44, 0.04], ["W", -1.51, -10.9, -1.57], ["W", -13.97, -10.94, 1.58], ["W", -1.56, -14.02, 1.57], ["W", 1.55, -14.02, 1.62], ["W", -15.56, -6.25, -3.16], ["W", -12.46, -6.25, -3.12], ["W", -10.91, -7.79, -1.56], ["W", -9.32, -6.2, -3.11], ["W", -7.77, -4.68, -4.69], ["W", -12.44, -12.44, 3.13], ["W", -10.92, -10.88, 1.59], ["W", -9.37, -9.35, -0.01], ["W", -7.79, -7.78, -1.55], ["W", -6.18, -6.22, -3.11], ["W", -4.65, -4.68, -4.68], ["W", -10.93, -13.99, 4.7], ["W", -9.35, -12.43, 3.13], ["W", -7.79, -10.88, 1.58], ["W", -6.23, -9.34, 0.02], ["W", -4.64, -7.78, -1.56], ["W", -1.54, -4.7, -4.7], ["W", -9.35, -15.58, 6.24], ["W", -7.82, -14.01, 4.68], ["W", -6.2, -12.47, 3.17], ["W", -4.66, -10.9, 1.58], ["W", -3.08, -9.3, -0.01], ["W", -1.49, -7.79, -1.56], ["W", -4.64, -14.03, 4.71], ["W", -1.56, -10.88, 1.57], ["W", 0.04, -9.38, 0.03], ["W", -1.51, -14.02, 4.7], ["W", -0.05, -12.44, 3.1], ["W", -12.42, -12.42, 6.28], ["W", -14.0, -4.69, -1.55], ["W", -14.03, -7.8, 1.55], ["W", -12.47, -6.28, 0.0], ["W", -10.9, -4.68, -1.55], ["W", -10.95, -7.83, 1.54], ["W", -9.34, -6.22, 0.04], ["W", -7.77, -4.68, -1.55], ["W", -6.25, -3.08, -3.12], ["W", -9.38, -9.29, 3.11], ["W", -7.79, -7.78, 1.59], ["W", -6.18, -6.24, 0.05], ["W", -4.63, -4.69, -1.55], ["W", -3.12, -3.16, -3.12], ["W", -10.91, -14.02, 7.8], ["W", -9.27, -12.45, 6.29], ["W", -7.82, -10.87, 4.68], ["W", -6.24, -9.3, 3.18], ["W", -4.65, -7.8, 1.57], ["W", -1.53, -4.67, -1.57], ["W", -7.79, -14.03, 7.81], ["W", -4.69, -10.89, 4.71], ["W", -3.12, -9.39, 3.12], ["W", -1.53, -7.79, 1.62], ["W", -0.02, -6.25, 0.03], ["W", -3.16, -12.46, 6.22], ["W", -1.54, -10.85, 4.71], ["W", 0.02, -9.32, 3.16], ["W", -0.01, -12.45, 6.24], ["W", 1.61, -10.88, 4.68], ["W", -14.01, -4.68, 1.58], ["W", -12.41, -6.26, 3.13], ["W", -10.92, -4.67, 1.56], ["W", -9.34, -3.08, -0.04], ["W", -12.44, -9.33, 6.26], ["W", -10.89, -7.78, 4.72], ["W", -7.79, -4.69, 1.58], ["W", -6.22, -3.12, 0.01], ["W", -10.85, -10.87, 7.77], ["W", -9.29, -9.26, 6.23], ["W", -7.83, -7.7, 4.63], ["W", -4.67, -4.65, 1.56], ["W", -3.09, -3.16, 0.01], ["W", -7.73, -10.84, 7.75], ["W", -4.61, -7.77, 4.69], ["W", -3.14, -6.21, 3.08], ["W", -1.53, -4.66, 1.58], ["W", 0.02, -3.13, 0.0], ["W", 0.02, -6.25, 3.16], ["W", -12.5, -3.09, 3.13], ["W", -12.38, -6.22, 6.26], ["W", -10.87, -4.68, 4.7], ["W", -9.36, -3.14, 3.11], ["W", -7.8, -1.56, 1.58], ["W", -7.84, -4.74, 4.64], ["W", -6.23, -3.16, 3.18], ["W", -4.67, -1.55, 1.56], ["W", -13.97, -20.22, -1.56]]}, "run_times": ["relaxations with the learned potential PET-MAD, and not DFT, 4 runs (200 atoms): 15 to 24 s each on 4 vCPUs (AMD EPYC, Intel Xeon).", "PBEsol relaxation, in VASP, 4 runs (200 atoms): 775 to 4,714 s each on 32 vCPUs (AMD EPYC).", "r²SCAN single point with optical matrix elements, in VASP, 6 runs (200 atoms): 2,029 to 4,273 s each on 32 vCPUs (AMD EPYC, Intel Xeon).", "PBEsol single point with optical matrix elements, in VASP, 6 runs (200 atoms): 1,462 to 3,681 s each on 32 vCPUs (AMD EPYC, Intel Xeon).", "LDA single point with optical matrix elements, in VASP, 6 runs (200 atoms): 1,051 to 4,308 s each on 32 vCPUs (AMD EPYC, Intel Xeon)."]}